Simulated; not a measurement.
{"formula": "HgGa4P4Se", "space_group": "R3m", "property": "point defect", "of": {"defect": "La on Hg's site"}, "method": {"name": "HSE06 supercell at one k-point, with the atoms held where r²SCAN left them after a search in PBEsol, and corrected for its size", "program": "VASP 6.6.1, with our DFT code for the band gap and the permittivities, and pydefect 0.10.1 for the correction"}, "notes": ["Charges from +1 to −1 were calculated, in a supercell of 70 atoms whose images lie 10.3 Å apart. There, at one mean-value k-point, away from Γ, VASP relaxed twelve defect structures with PBEsol, and then, with r²SCAN, the best at each charge that the defect held. A relaxation stops, often at its first step in the second functional, once it is predicted to gain under 4 meV more in the first or 8 meV in the second, and that gain is counted. One that runs out of steps may have up to 50 meV left. The size correction (after Kumagai and Oba) uses a static permittivity of 12.9 to 14.5 by axis.", "Where La has a partly filled d or f shell, its levels are less sure, since its structures and spins come from semilocal functionals, and a hybrid too can misplace such a shell.", "This La has its usual valence at a charge of +1, so at −1 the last electrons may be trapped on the host's atoms beside it. Only the nearest neighbours are listed, so longer bonds may be left out.", "The remaining notes are on the crystal's structure and ground state.", "With spin–orbit coupling a gap in r²SCAN is usually too narrow, so it needn't be nearer the real one than the gap without."], "caution": "The crystal's structure or ground state is in some doubt; see the notes after the results.", "structure": {"cell": {"a": 3.904, "c": 49.27}, "sites": [["Hg", "3a", 0, 0, 0], ["Ga", "3a", 0, 0, 0.1919], ["Ga", "3a", 0, 0, 0.398], ["Ga", "3a", 0, 0, 0.5885], ["Ga", "3a", 0, 0, 0.795], ["P", "3a", 0, 0, 0.0494], ["P", "3a", 0, 0, 0.2399], ["P", "3a", 0, 0, 0.4461], ["P", "3a", 0, 0, 0.843], ["Se", "3a", 0, 0, 0.6374]], "relaxed_in": "r²SCAN", "starting_structure": "a calculated one, made by putting other elements into a structure from the Materials Project or the Crystallography Open Database and relaxing it with the learned potential PET-OMat"}, "values": {"host_band_gap_eV": 1.63, "stable_charges": [1, -1], "transition_levels": [{"charges": "+1/-1", "above_valence_band_eV": 1.49, "below_conduction_band_eV": 0.14}]}, "ground_state": {"method": "r²SCAN", "program": "our DFT code", "energy_above_hull_meV_per_atom": 29, "magnetic_order": "none"}, "notes_on_the_results": {"notes": ["VASP then ran HSE06 on three of the defect's structures and on the perfect cell, with the atoms held. Those are the states that were stable in r²SCAN or might become so, with any other spin that lay lowest in PBEsol but that neither of the two could hold, and the hybrid hasn't tested any other charge. The valence-band top is the perfect cell's highest level, moved by r²SCAN's step from its k-point to the true top, and the gap of 1.6 eV is HSE06's by our DFT code. These values leave out spin–orbit coupling, which narrows the ground state's gap by 0.11 eV.", "As the Fermi level rises through the gap, the defect's charge goes from +1 to −1. (+1/−1) lies 1.49 eV above the valence-band top and 0.14 eV below the conduction-band bottom. It takes more than one electron at once (negative U), and there the charge 0 lies 0.13 eV higher by a hydrogen-like estimate.", "Counting from the valence-band top, the study from r²SCAN's energies, in the same gap, has (+1/−1) at 1.38 eV.", "At a charge of +1, it has 3 Se at 2.76 to 3.11 Å and 1 P at 2.86 Å, where Hg had 1 P at 2.43 Å and 3 Se at 2.68 Å, and lies 1.1 Å off the site. At a charge of −1, it has 4 Se at 2.80 to 3.13 Å and 1 P at 2.95 Å, where Hg had 1 P at 2.43 Å and 3 Se at 2.68 Å, and lies 1.2 Å off the site, and 2 Se atoms have moved 0.8 Å off their sites.", "The remaining notes are on the crystal's structure and ground state.", "Without spin–orbit coupling, a narrow gap in r²SCAN of a compound of Sb, Te, Hg or Tl can be too wide as well as too narrow."], "on_the_method": {"known_error": "Twenty donors' levels were 0.13 eV from measured ones on average, but the eight deeper than 0.1 eV were 0.3 off and the worst 1.2."}}, "run_times": {"this_property": ["Our DFT code, r²SCAN single point (10 atoms, 49 k-points): 11 s on 4 vCPUs (AMD EPYC).", "Our DFT code, HSE06 single point with band energies (10 atoms, 100 k-points, bands at 2 k-points): 40 min on 16 vCPUs (AMD EPYC).", "Our DFT code, r²SCAN single point with band energies (10 atoms, 121 k-points, bands at 4 k-points): 13 s on 4 vCPUs (AMD EPYC).", "Our DFT code, r²SCAN DFPT Γ-point phonons, permittivity and Born charges with their ground state (10 atoms, 128 k-points, 1,024-point k-mesh for the density and further k-points of its own for the field's response): 2.3 min on 16 vCPUs (AMD EPYC).", "pydefect, finite-size charge corrections, 12 runs: 2 to 3 s each on 4 vCPUs, summing to 31 s.", "Its runs, timed or not, include those on the perfect crystal, and the semilocal search for the defect's structures."]}}